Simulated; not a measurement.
{"formula": "Co2PdGe2", "space_group": "P4/mbm", "property": "Bader charges", "method": {"name": "r²SCAN, with Bader's analysis of the density", "program": "our DFT code", "known_error": "In our tests on over 100 crystals, our DFT code's and VASP's mean charges of an element differed by 0.01 e in the median, and by about 0.3 e at most, in perchlorates, where our DFT code's match a calculation with all the electrons."}, "notes": ["A Bader charge is not an oxidation state: in a salt it's usually smaller, and in an alloy it also counts how the atoms share the space.", "Our own script averages the atoms' charges, and gives any maximum of the density on a bond between two like atoms of a non-metal or metalloid to those atoms.", "Electrons between the atoms, as in an electride, count as an atom's unless the density has a maximum there.", "The remaining notes are on the crystal's structure and ground state.", "r²SCAN puts the magnetic metals Cr, Fe and Co too low in energy beside many of their compounds, so one that has been made can seem unstable, most of all where that element is among its competing phases.", "r²SCAN can give a metal moments that are too large, or that the real one lacks, and can choose the wrong order."], "values": {"mean_charges_e": {"Co": -0.02, "Pd": -0.23, "Ge": 0.14}, "mean_basin_volumes_Å3": {"Co": 11.1, "Pd": 15.9, "Ge": 12.9}}, "structure": {"cell": {"a": 6.799, "c": 2.756}, "sites": [["Co", "4g", 0.1401, 0.6401, 0], ["Pd", "2b", 0, 0, 0.5], ["Ge", "4h", 0.3458, 0.8458, 0.5]], "relaxed_in": "r²SCAN", "starting_structure": "a calculated one from the Alexandria database"}, "ground_state": {"method": "r²SCAN", "program": "our DFT code", "energy_above_hull_meV_per_atom": 141, "magnetic_order": "antiferromagnetic"}, "run_times": {"this_property": ["Our DFT code, r²SCAN single point with Bader charges (10 atoms, 650 k-points, spin-polarised): 68 s on 16 vCPUs (AMD EPYC)."]}}